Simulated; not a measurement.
{"formula": "K2PdS8O26", "space_group": "P-1", "property": "elastic stiffness", "method": {"name": "r²SCAN, from the stresses under strains of about 1% with the atoms relaxed, at 0 K", "program": "dft", "known_error": "In our tests of r²SCAN on semiconductors and insulators without moments, the bulk modulus was typically 6% from the measured one (167 crystals), and the shear modulus 4%, mostly too high (57)."}, "notes": ["The constants are the independent ones, in Voigt's notation, with x along a and y in the plane of a and b.", "The first three moduli are a polycrystal's, as Hill's means of Reuss's and Voigt's bounds, and they give the sound speeds and the Debye temperature. The hydrostatic bulk modulus is a single crystal's, in the limit of zero pressure. The minimum conductivity is Cahill's estimate of what vibrations alone would carry in the same solid fully disordered, at high temperature, and isn't the crystal's.", "An elastically stable crystal can still have unstable vibrations.", "The remaining notes are on the crystal's structure and ground state.", "In our tests on compounds of Rh, Ir, Pd, Pt or Au with oxygen or a halogen, the gap in r²SCAN was typically 30 to 50% narrower than HSE06's, which may itself be too wide."], "caution": "Some of these results are doubtful; see the notes after them.", "structure": {"cell": {"a": 7.427, "b": 8.743, "c": 8.993, "alpha": 79.04, "beta": 90.18, "gamma": 71.87}, "sites": [["K", "2i", 0.3737, 0.7329, 0.6461], ["Pd", "1a", 0, 0, 0], ["S", "2i", 0.1292, 0.6838, 0.2725], ["S", "2i", 0.1706, 0.1741, 0.2048], ["S", "2i", 0.2784, 0.2205, 0.6884], ["S", "2i", 0.3752, 0.3071, 0.9675], ["O", "2i", 0.0207, 0.7535, 0.7623], ["O", "2i", 0.083, 0.3573, 0.6822], ["O", "2i", 0.089, 0.7616, 0.1097], ["O", "2i", 0.149, 0.7863, 0.373], ["O", "2i", 0.1937, 0.3291, 0.0588], ["O", "2i", 0.2041, 0.0348, 0.1252], ["O", "2i", 0.2538, 0.5194, 0.2939], ["O", "2i", 0.2574, 0.071, 0.6653], ["O", "2i", 0.3219, 0.1457, 0.3146], ["O", "2i", 0.3547, 0.46, 0.87], ["O", "2i", 0.3505, 0.1766, 0.8672], ["O", "2i", 0.4009, 0.2956, 0.605], ["O", "2i", 0.4578, 0.7813, 0.9375]], "relaxed_in": "r²SCAN", "starting_structure": "a calculated one from the Materials Project"}, "values": {"bulk_modulus_GPa": 14.7, "shear_modulus_GPa": 6.5, "young_modulus_GPa": 16.9, "poisson_ratio": 0.31, "elastically_stable": true, "elastic_constants_GPa": {"C11": 34.9, "C12": 6.0, "C13": 14.3, "C22": 17.3, "C23": 8.3, "C33": 35.2, "C44": 3.1, "C55": 11.3, "C66": 5.1, "C14": 1.9, "C15": -2.8, "C16": -2.3, "C24": -0.9, "C25": -0.2, "C26": -0.7, "C34": 2.1, "C35": 2.1, "C36": 3.1, "C45": -0.5, "C46": 1.0, "C56": 0.6}, "density_g_per_cm3": 2.62, "hydrostatic_bulk_modulus_GPa": 13.4, "bulk_modulus_bounds_GPa": [13.4, 16.1], "shear_modulus_bounds_GPa": [5.1, 7.8], "universal_anisotropy_index": 2.9, "bulk_over_shear_modulus": 2.28, "young_moduli_along_x_y_z_GPa": [24.4, 14.2, 22.7], "linear_compressibilities_along_x_y_z_per_TPa": [17.9, 47.2, 9.35], "longitudinal_sound_speed_km_per_s": 2.99, "transverse_sound_speed_km_per_s": 1.57, "mean_sound_speed_km_per_s": 1.76, "debye_temperature_K": 214, "minimum_lattice_thermal_conductivity_W_per_m_K": 0.57}, "ground_state": {"method": "r²SCAN", "program": "dft", "energy_above_hull_meV_per_atom": 0, "magnetic_order": "none"}, "notes_on_the_results": {"notes": ["The crystal is so anisotropic that its polycrystal's shear modulus, and what follows from that, is only a rough guide.", "The remaining notes are on the crystal's structure and ground state.", "The crystal's relaxation moved far from the starting structure."]}, "run_times": {"this_property": ["r²SCAN relaxation in a fixed cell for the elastic constants, 13 runs (37 atoms, 36 k-points): from 45 s (9 steps) to 77 s (11 steps) on 16 vCPUs (AMD EPYC), summing to 12 min."]}}